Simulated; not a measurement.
{"formula": "La2MnVO6", "space_group": "P2_1/c", "property": "phonon spectrum", "method": {"name": "harmonic phonons by finite displacements in r²SCAN+U", "program": "The DFT code for the forces and phonopy 4.13 for the interpolation, with our own scripts for the force constants and sums", "known_error": "In our tests of r²SCAN on magnetic insulators, mostly with a U, the highest optical frequency at Γ, without any longitudinal shift, was typically 1% from the measured one and at worst 35% (17 crystals), and the entropy, which lacks the spins' part, up to 22% too low (4)."}, "notes": ["The force constants are from frozen waves at 8 distinct wavevectors, on a superlattice that is at least 11 Å across.", "The LO–TO splitting is from Born charges and ε∞ found by perturbation theory with PBEsol+U, on the crystal as relaxed in PBEsol+U, with a U of 3.9 eV on Mn and 2.4 eV on V, so the longitudinal modes and the highest frequency are less sure than the rest.", "The optical frequencies at Γ are without the shift of the longitudinal modes.", "The sums over the modes are given whether or not the crystal survives to each temperature, and leave out anharmonicity, thermal expansion and the spins' part.", "An instability between the calculated wavevectors could be missed, as could a weak one to a uniform strain.", "The Debye temperature is that of a Debye spectrum with the same mean frequency, and can lie far from the usual one, which rests on the sound waves.", "The dispersion's lines are in the reciprocal axes of the conventional cell, and run from Γ up to the wave that doubles the primitive cell. A point with * is interpolated, which is least sure for the lowest branches, and can make a real mode imaginary. At ζ = 0 the longitudinal modes have their shift for that direction.", "Wavevectors q are in the reciprocal axes of the conventional cell.", "The remaining notes are on the crystal's structure and ground state.", "In our tests on oxides, the gap in r²SCAN with a U missed measured ones by 0.5 eV on average, and was about as often too wide as too narrow.", "r²SCAN+U can choose the wrong magnetic order, or give one to a crystal that really has none."], "caution": "The crystal's structure or ground state is in some doubt; see the notes after the results.", "values": {"has_imaginary_modes": false, "highest_frequency_cm-1": 633, "optical_frequencies_at_gamma_cm-1": [82, 91, 96, 99, 101, 123, 128, 129, 151, 153, 158, 160, 163, 166, 166, 188, 188, 196, 206, 208, 223, 238, 239, 242, 245, 251, 277, 279, 282, 295, 306, 311, 317, 322, 336, 344, 345, 349, 365, 369, 404, 411, 413, 426, 433, 440, 456, 476, 485, 496, 500, 502, 524, 534, 551, 615, 619], "highest_longitudinal_frequency_at_gamma_cm-1": 620, "frequencies_at_zone_boundary_cm-1": {"q = (1/2, 0, 1/2)": [53, 53, 79, 79, 84, 84, 104, 104, 111, 111, 130, 130, 156, 156, 165, 165, 188, 188, 204, 204, 212, 212, 218, 218, 231, 231, 249, 249, 268, 268, 282, 282, 296, 296, 323, 323, 324, 324, 352, 352, 378, 378, 405, 405, 415, 415, 437, 437, 443, 443, 481, 481, 507, 507, 518, 518, 601, 601, 628, 628], "q = (0, 1/2, 0)": [59, 59, 82, 82, 84, 84, 97, 97, 108, 108, 121, 121, 154, 154, 190, 190, 192, 192, 203, 203, 207, 207, 222, 222, 240, 240, 259, 259, 269, 269, 288, 288, 309, 309, 327, 327, 343, 343, 369, 369, 372, 372, 398, 398, 426, 426, 440, 440, 456, 456, 466, 466, 493, 493, 503, 503, 600, 600, 625, 625], "q = (1/2, 1/2, 1/2)": [60, 60, 78, 78, 90, 90, 98, 98, 105, 105, 138, 138, 155, 155, 163, 163, 181, 181, 190, 190, 222, 222, 225, 225, 238, 238, 260, 260, 273, 273, 285, 285, 316, 316, 324, 324, 336, 336, 375, 375, 394, 394, 396, 396, 404, 404, 452, 452, 485, 485, 490, 490, 497, 497, 543, 543, 548, 548, 613, 613], "q = (0, 0, 1/2)": [60, 60, 66, 66, 98, 98, 108, 108, 115, 115, 123, 123, 157, 157, 161, 161, 183, 183, 196, 196, 206, 206, 223, 223, 236, 236, 245, 245, 253, 253, 295, 295, 300, 300, 306, 306, 326, 326, 348, 348, 359, 359, 409, 409, 415, 415, 441, 441, 475, 475, 481, 481, 487, 487, 517, 517, 588, 588, 622, 622], "q = (1/2, 1/2, 0)": [69, 69, 76, 76, 88, 88, 92, 92, 113, 113, 118, 118, 167, 167, 175, 175, 188, 188, 198, 198, 201, 201, 228, 228, 240, 240, 247, 247, 271, 271, 305, 305, 311, 311, 323, 323, 349, 349, 361, 361, 373, 373, 388, 388, 427, 427, 445, 445, 472, 472, 489, 489, 514, 514, 520, 520, 568, 568, 619, 619], "q = (1/2, 0, 0)": [69, 74, 74, 83, 83, 90, 97, 99, 107, 109, 111, 114, 154, 166, 172, 175, 188, 200, 203, 209, 210, 210, 222, 226, 228, 228, 249, 251, 253, 279, 279, 280, 290, 290, 304, 309, 328, 332, 366, 366, 381, 381, 387, 391, 405, 425, 431, 441, 442, 450, 477, 484, 503, 507, 512, 513, 603, 616, 631, 633], "q = (0, 1/2, 1/2)": [71, 71, 73, 73, 85, 85, 90, 90, 110, 110, 114, 114, 177, 177, 185, 185, 194, 194, 194, 194, 218, 218, 230, 230, 231, 231, 246, 246, 274, 274, 285, 285, 318, 318, 332, 332, 348, 348, 365, 365, 371, 371, 384, 384, 430, 430, 435, 435, 456, 456, 460, 460, 489, 489, 494, 494, 612, 612, 630, 630]}, "dispersion_cm-1": {"(ζ, 0, 0)": {"ζ = 0": [0, 0, 0, 82, 91, 97, 99, 101, 123, 128, 129, 153, 154, 158, 163, 164, 166, 180, 188, 188, 197, 206, 208, 232, 238, 242, 242, 251, 253, 279, 282, 292, 295, 311, 317, 320, 322, 336, 345, 348, 349, 366, 404, 411, 413, 426, 432, 440, 456, 467, 479, 485, 500, 502, 513, 534, 551, 609, 615, 619], "ζ = 1/4*": [46, 48, 79, 82, 91, 91, 97, 98, 113, 120, 121, 129, 164, 166, 168, 172, 178, 181, 188, 196, 204, 206, 209, 225, 236, 242, 243, 248, 256, 267, 290, 294, 296, 303, 310, 318, 325, 332, 345, 351, 358, 380, 389, 400, 402, 419, 439, 460, 464, 469, 471, 479, 487, 510, 510, 514, 591, 607, 624, 626], "ζ = 1/2": [69, 74, 74, 83, 83, 90, 97, 99, 107, 109, 111, 114, 154, 166, 172, 175, 188, 200, 203, 209, 210, 210, 222, 226, 228, 228, 249, 251, 253, 279, 279, 280, 290, 290, 304, 309, 328, 332, 366, 366, 381, 381, 387, 391, 405, 425, 431, 441, 442, 450, 477, 484, 503, 507, 512, 513, 603, 616, 631, 633]}, "(0, ζ, 0)": {"ζ = 0": [0, 0, 0, 83, 91, 96, 99, 102, 123, 128, 129, 151, 154, 158, 160, 166, 166, 178, 188, 189, 197, 208, 223, 232, 239, 242, 242, 245, 277, 279, 279, 285, 306, 306, 311, 317, 324, 336, 344, 349, 365, 369, 400, 404, 411, 426, 433, 440, 443, 459, 476, 496, 500, 500, 524, 532, 551, 615, 619, 619], "ζ = 1/4*": [25, 50, 66, 86, 89, 91, 93, 105, 116, 116, 127, 128, 155, 158, 175, 177, 179, 183, 190, 193, 205, 215, 227, 233, 236, 238, 247, 261, 266, 274, 289, 293, 308, 309, 314, 318, 325, 332, 352, 365, 368, 381, 392, 405, 411, 425, 435, 437, 455, 460, 464, 491, 494, 505, 507, 519, 572, 614, 619, 623], "ζ = 1/2": [59, 59, 82, 82, 84, 84, 97, 97, 108, 108, 121, 121, 154, 154, 190, 190, 192, 192, 203, 203, 207, 207, 222, 222, 240, 240, 259, 259, 269, 269, 288, 288, 309, 309, 327, 327, 343, 343, 369, 369, 372, 372, 398, 398, 426, 426, 440, 440, 456, 456, 466, 466, 493, 493, 503, 503, 600, 600, 625, 625]}, "(0, 0, ζ)": {"ζ = 0": [0, 0, 0, 82, 91, 96, 99, 101, 123, 128, 129, 153, 158, 160, 163, 166, 166, 178, 188, 188, 197, 206, 208, 225, 238, 242, 244, 251, 256, 279, 282, 295, 306, 310, 311, 317, 322, 336, 344, 345, 349, 369, 404, 411, 413, 426, 433, 440, 453, 456, 479, 485, 500, 502, 523, 534, 551, 605, 615, 619], "ζ = 1/4*": [33, 35, 60, 81, 85, 98, 100, 101, 119, 123, 124, 147, 157, 159, 159, 165, 174, 184, 189, 196, 201, 207, 208, 229, 235, 237, 244, 250, 252, 269, 285, 297, 303, 305, 307, 313, 323, 335, 339, 352, 352, 364, 405, 413, 414, 419, 431, 453, 455, 464, 480, 484, 491, 501, 521, 521, 568, 600, 618, 621], "ζ = 1/2": [60, 60, 66, 66, 98, 98, 108, 108, 115, 115, 123, 123, 157, 157, 161, 161, 183, 183, 196, 196, 206, 206, 223, 223, 236, 236, 245, 245, 253, 253, 295, 295, 300, 300, 306, 306, 326, 326, 348, 348, 359, 359, 409, 409, 415, 415, 441, 441, 475, 475, 481, 481, 487, 487, 517, 517, 588, 588, 622, 622]}}, "density_of_states": {"bin_width_cm-1": 40, "percent_of_modes": [0, 5, 12, 4, 11, 10, 8, 8, 7, 7, 6, 7, 8, 1, 2, 4]}, "mean_frequency_cm-1": 296, "mean_frequency_by_element_cm-1": {"La": 123, "Mn": 216, "V": 305, "O": 365}, "debye_temperature_of_the_mean_frequency_K": 567, "widest_gap_cm-1": 0, "zero_point_energy_meV_per_atom": 55.0, "vibrational_free_energy_meV_per_atom": {"50 K": 55, "100 K": 53, "200 K": 42, "298 K": 22, "600 K": -76, "1000 K": -263}, "vibrational_entropy_J_per_K_mol_atoms": {"50 K": 1.7, "100 K": 6.0, "200 K": 15.2, "298 K": 22.8, "600 K": 38.5, "1000 K": 50.8}, "isochoric_heat_capacity_J_per_K_mol_atoms": {"50 K": 3.6, "100 K": 9.4, "200 K": 17.1, "298 K": 20.6, "600 K": 23.7, "1000 K": 24.5}, "isochoric_specific_heat_at_298_K_J_per_g_K": 0.429, "mean_on_site_force_constant_N_per_m": {"La": 170, "Mn": 168, "V": 327, "O": 144}, "rms_displacement_along_one_axis_at_298_K_Å": {"La": 0.082, "Mn": 0.073, "V": 0.068, "O": 0.092}, "rms_displacement_along_one_axis_at_0_K_Å": {"La": 0.035, "Mn": 0.041, "V": 0.038, "O": 0.06}, "rms_displacement_by_axis_at_298_K_Å": {"La": {"a": 0.083, "b": 0.084, "c": 0.08}, "Mn": {"a": 0.075, "b": 0.074, "c": 0.075}, "V": {"a": 0.067, "b": 0.073, "c": 0.066}, "O": {"a": 0.09, "b": 0.095, "c": 0.092}}}, "structure": {"cell": {"a": 5.587, "b": 5.614, "c": 9.729, "beta": 125.02}, "sites": [["La", "4e", 0.256, 0.0417, 0.7486], ["Mn", "2a", 0, 0, 0], ["V", "2d", 0.5, 0, 0.5], ["O", "4e", 0.1749, 0.0206, 0.2599], ["O", "4e", 0.2614, 0.6968, 0.0437], ["O", "4e", 0.3537, 0.2246, 0.0467]], "relaxed_in": "r²SCAN+U (U = 1.7 eV on Mn and 1 eV on V)", "starting_structure": "a calculated one from the Materials Project"}, "ground_state": {"method": "r²SCAN+U", "program": "dft", "energy_above_hull_meV_per_atom": 0, "magnetic_order": "ferromagnetic", "kind_of_order_is_decided_in_this_method": false}, "notes_on_the_results": {"notes": ["The zone's boundary is listed only where a wave doubles the cell. The softest mode there has 68% of its kinetic energy on La and 16% on O, and moves the atoms mostly along b.", "The spectrum has no gap wider than 6 cm⁻¹.", "The forces are those of its calculated ferromagnetic order at 0 K.", "The remaining notes are on the crystal's structure and ground state.", "The magnetic order is undecided, since the lowest states are too close to rank with confidence.", "The gap depends on the order: in r²SCAN+U and on the same k-points, another state, with opposed spins and no net moment, has a gap that is 0.09 eV wider."]}, "run_times": {"this_property": ["r²SCAN+U single point, 145 runs (spin-polarised): from 61 s (20 atoms, 256 k-points) to 10 min (40 atoms, 128 k-points) on 16 vCPUs (AMD EPYC), summing to 13 h.", "PBEsol+U single point, 4 runs (20 atoms, spin-polarised): from 31 s (24 k-points, light settings) to 63 s (36 k-points) on 4 vCPUs (Intel Xeon), summing to 3.0 min.", "PBEsol+U single point, 2 runs (20 atoms, spin-polarised): 18 s (150 k-points) and 24 s (192 k-points) on 16 vCPUs (AMD EPYC).", "PBEsol+U search for the lowest filling of the orbitals, 2 runs (20 atoms, 12 k-points, spin-polarised, light settings): 32 s to 11 min each on 4 vCPUs (Intel Xeon).", "PBEsol+U relaxation (20 atoms, 72 k-points, spin-polarised, 7 steps): 28 s on 16 vCPUs (AMD EPYC).", "PBEsol+U single point with band energies, 2 runs (20 atoms, 150 k-points, spin-polarised): 17 s (bands at 38 k-points) and 35 s (bands at 165 k-points) on 16 vCPUs (AMD EPYC).", "PBEsol+U DFPT permittivity and Born charges with their ground state (20 atoms, 96 k-points, 384-point k-mesh for the field's response in a reduced basis, spin-polarised): 8.1 min on 16 vCPUs (AMD EPYC).", "phonopy, phonon spectrum and thermal properties from given force constants (20 atoms): 16 s on 4 vCPUs (Intel Xeon).", "phonopy, phonon density of states from given force constants (20 atoms): 5 s on 4 vCPUs (Intel Xeon).", "phonopy, phonon dispersion from given force constants (20 atoms): 2 s on 4 vCPUs (Intel Xeon).", "Together these used 205 vCPU-hours."]}}